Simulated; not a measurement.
{"formula": "GeNb2O6", "space_group": "C2/c", "property": "spin–orbit splittings at the band edges", "method": {"name": "r²SCAN with spin–orbit coupling", "program": "dft", "known_error": "In our tests on 11 semiconductors with no atom heavier than tellurium, r²SCAN's split-off energies were typically 5% under the measured ones (in Carrier and Wei, arXiv:cond-mat/0403409), while its gaps are usually too narrow, and its spin splittings have had only one test against measurement (Sakano et al., arXiv:1205.3005)."}, "notes": ["The bands, and so the gap, were made self-consistent with spin–orbit coupling, with no atom moved.", "The crystal has an inversion, which with time reversal keeps every level twofold, so no band's spins are split.", "Coordinates of k are in the reciprocal axes of the conventional cell.", "The remaining notes are on the crystal's structure and ground state.", "The gap in r²SCAN is typically 20 to 30% too narrow, by our tests."], "caution": "The crystal's structure or ground state is in some doubt; see the notes after the results.", "structure": {"cell": {"a": 16.8, "b": 4.887, "c": 5.552, "beta": 90.51}, "sites": [["Ge", "4e", 0, 0.1832, 0.25], ["Nb", "8f", 0.1682, 0.2432, 0.6785], ["O", "8f", 0.0685, 0.0801, 0.6006], ["O", "8f", 0.142, 0.4567, 0.9356], ["O", "8f", 0.2183, 0.0633, 0.3496]], "relaxed_in": "r²SCAN", "starting_structure": "a calculated one from the Open Quantum Materials Database"}, "values": {"r²SCAN_gap_without_the_coupling_eV": 2.11, "r²SCAN_gap_with_the_coupling_eV": 2.11, "valence_top_at": "near k = (1, 0.08, 0)", "conduction_bottom_at": "near k = (0.92, 0.28, 0.18)", "valence_spin_splitting_meV": 0, "valence_spin_splitting_coefficient_α_eV_Å": 0, "conduction_spin_splitting_meV": 0, "conduction_spin_splitting_coefficient_α_eV_Å": 0}, "ground_state": {"method": "r²SCAN", "program": "dft", "energy_above_hull_meV_per_atom": 23, "magnetic_order": "none"}, "notes_on_the_results": {"notes": ["Without the coupling, neither edge is a threefold level that lies clear of the other bands, so no split-off energy is given.", "The remaining notes are on the crystal's structure and ground state.", "Another structure of this formula, one built by analogy with a form of SnNb₂O₆, in space group Cc, lies 6 meV per atom below the crystal."]}, "run_times": {"this_property": ["r²SCAN+SOC single point with band energies (18 atoms, 36 k-points, with a search for the band edges over many further k-points): 12 s on 16 vCPUs (AMD EPYC)."]}}